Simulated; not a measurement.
{"formula": "UAl3", "space_group": "Pm-3m", "property": "altermagnetism and spin splitting", "method": {"name": "r²SCAN", "program": "dft", "known_error": "Its classing of a given order agreed with a second analysis for all 137 antiferromagnets in our tests, so it is as sure as the calculated order and structure."}, "notes": ["These values belong to the calculated collinear order, which may well not be the real one, and another order would have others.", "In the calculated order, spins are opposed in all of the U–U pairs at 4.29 Å and in none at 6.06 Å. The real crystal's pattern can be another.", "The values leave out spin–orbit coupling.", "The remaining notes are on the crystal's structure and ground state.", "A partly filled 5f shell has several states in r²SCAN, and a calculation can end in one that is up to 0.1 eV per atom above the lowest, with another gap and another ranking of the magnetic orders. In our tests, r²SCAN's volumes for metals with moments on uranium ran from 4% too small to 7% too large.", "The moments on uranium are the spins alone, without the orbital moment, which opposes the spin and is usually as large or larger. The real moments on uranium, and their order, may be quite different, and in many such metals they vanish.", "DFT can miss strong correlation in the 5f bands of uranium, so the real states at the Fermi level may be quite different.", "r²SCAN can give a metal moments that are too large, or that the real one lacks, and can choose the wrong order."], "structure": {"cell": {"a": 4.288}, "sites": [["U", "1a", 0, 0, 0], ["Al", "3c", 0, 0.5, 0.5]], "relaxed_in": "r²SCAN", "starting_structure": "a calculated one from the Materials Project"}, "values": {"is_altermagnet": false, "largest_spin_moment_within_a_sphere_μB": 2.31}, "ground_state": {"method": "r²SCAN", "program": "dft", "energy_above_hull_meV_per_atom": 0, "magnetic_order": "antiferromagnetic"}, "notes_on_the_results": {"notes": ["It isn't an altermagnet, since a translation takes one spin's atoms to the other's, which makes the two spins' bands the same at every k-point. None of the orders that were searched is one."]}}